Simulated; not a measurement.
{"formula": "Ca2ZrRh4As3", "space_group": "P-4m2", "property": "optical response and colour of a metal", "method": {"name": "r²SCAN", "program": "dft", "known_error": "In our tests on 21 metals, its reflectance near 633 nm missed the measured one by 4 percentage points in the median, but by 19 to 28 in copper, TiN and AuAl₂, and in an earlier test by 38 in VN."}, "notes": ["The spectrum is that of independent particles, without local fields or spin–orbit coupling. The free electrons' damping isn't calculated, but taken as 0.1 eV. The transitions between bands are smeared by 0.1 eV, and their lifetimes, which would smooth peaks and dips, are left out.", "A reflectance is a flat surface's at normal incidence, and the colour is that of its mirror reflection in daylight. They and ε are means over polarisations. The film is free-standing and has that mean ε, and the sunlight is AM1.5G. The sphere is far smaller than the wavelength, and a value for a range is a mean over photon energy. The dip is the lowest clear local minimum from 390 to 750 nm, and its place is only rough.", "The lowest plasmon is taken as the first energy at which ε₁ rises through zero with an ε₂ under 2, or under 5 if that zero is sharp. The strongest peak of energy loss can lie far higher. Over 8 eV ε₁ often grazes zero, so the plasmon can be many eV wide, and another zero could have counted. Its energy hasn't been tested against measurement."], "structure": {"cell": {"a": 4.079, "c": 11.018}, "sites": [["Ca", "2g", 0, 0.5, 0.269], ["Zr", "1a", 0, 0, 0], ["Rh", "1c", 0.5, 0.5, 0.5], ["Rh", "1d", 0, 0, 0.5], ["Rh", "2g", 0, 0.5, 0.8513], ["As", "1b", 0.5, 0.5, 0], ["As", "2g", 0, 0.5, 0.631]], "relaxed_in": "r²SCAN", "starting_structure": "a calculated one from the Alexandria database"}, "values": {"unscreened_plasma_energy_of_free_electrons_eV": 2.66, "least_unscreened_plasma_energy_over_polarisations_eV": 2.4, "polarisation_of_plasmon_and_onset": "across c", "lowest_plasmon_eV": 16.38, "interband_onset_eV": null, "reflectance_percent": {"450 nm": 47, "550 nm": 46, "633 nm": 47, "650 nm": 46}, "permittivity_at_633_nm": {"ε1": 7.6, "ε2": 17}, "dip_in_reflectance": {"wavelength_nm": 740, "reflectance_percent": 42}, "interband_ε2": {"0.5 eV": 49, "0.75 eV": 31, "1 eV": 21, "1.25 eV": 20, "1.5 eV": 13, "2 eV": 18, "3 eV": 14, "5 eV": 7.7}, "colour_CIELAB": {"L*": 74, "a*": 3, "b*": 0, "C*": 3}, "sunlight_absorbed_by_an_opaque_piece_percent": 51, "daylight_through_a_10_nm_film_percent": 29, "width_of_hyperbolic_range_eV": 0.0, "absorption_of_a_small_sphere_in_water_um2_per_um3": {"400 to 700 nm": 14, "700 to 1350 nm": 6.7}, "mean_interband_ε2_from_800_to_2500_nm": 25}, "ground_state": {"method": "r²SCAN", "program": "dft", "energy_above_hull_meV_per_atom": 67, "magnetic_order": "none"}, "notes_on_the_results": {"notes": ["The free electrons' plasma energy is 2.66 eV (2.8 across c and 2.4 along c). The plasmon is given for light polarised across c, where the crystal conducts best. That polarisation's ε₁ first rises through zero at 1.03 eV, but with an ε₂ of 16 that is too damped to count as a plasmon. The lowest zero that is sharp, or has little loss, is the plasmon at 16.38 eV.", "Up to 8 eV, the mean ε₂ of the transitions between bands has a local peak of 18 at 2.0 eV. For light polarised across c, the ε₂ of the transitions between bands is already over 1 at 0.3 eV, the lowest energy that is looked at, so no onset is given. A clear window, in which it stays under 1 just above the plasmon, is looked for only where the plasmon lies under 5 eV.", "At 633 nm, by axis, ε is 11 + 14i across c and 1.6 + 25i along c. Depending on the polarisation, it reflects 42% across c and 56% along c, a contrast of 14 points.", "The absorption of a small sphere of it in water has no strong, clear peak between 0.5 and 5 eV, but rises to 54 μm² per μm³ by 5 eV. The sphere's plasmon needs ε₁ near −3.5 and a small ε₂.", "From 5.51 eV to 6.55 eV, ε₁ is negative for one polarisation and positive for another, and that is the widest of several such stretches. But to count as hyperbolic it has to be larger in size than ε₂ in both, and no such range is 0.05 eV wide. Within that stretch it comes nearest at 5.92 eV, where ε is 0.95 + 6.3i across c and −0.97 + 6.6i along c."]}, "run_times": {"this_property": ["r²SCAN single point with independent-particle optics (10 atoms, 324 k-points, 162-point k-mesh for the optics, 163 bands, k·p interpolation between the k-points): 2.0 min on 4 vCPUs (AMD EPYC)."]}}